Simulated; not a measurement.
{"formula": "La5Ga2Sn2", "space_group": "Cmce", "property": "Mössbauer parameters", "of": {"nucleus": "119Sn"}, "method": {"name": "r²SCAN", "program": "dft", "known_error": "In our tests its isomer shifts missed 27 measured ones by 0.12 mm/s on average, and its splittings were typically a quarter off, and too large for tin(II)."}, "notes": ["The parameters are for atoms at rest. Velocities are for the γ ray of 23.87 keV. The splitting has the sign of eQVzz, for the excited level's tabulated quadrupole moment Q of −132 mb (Stone, IAEA, INDC(NDS)-0833, 2021).", "The isomer shift is against CaSnO₃ or SnO₂, from the density at the nucleus by a straight line that is fitted to the measured shifts of 27 sites. How well it ranks similar crystals hasn't been tested.", "Spin–orbit coupling is left out, which can move the gradients at and beside Sn. In our tests it moved some heavy elements' by next to nothing, and Bi's in Bi₂Se₃ by over half."], "values": {"sites": {"Sn": {"isomer_shift_mm_per_s": 1.98, "quadrupole_splitting_mm_per_s": -0.96, "Vzz_1e21_V_per_m2": 11.6, "asymmetry": 0.08, "Vzz_axis": "at 28° to its shortest bond (to La)"}}}, "structure": {"cell": {"a": 16.495, "b": 8.373, "c": 8.349}, "sites": [["La", "4a", 0, 0, 0], ["La", "16g", 0.1374, 0.1765, 0.3279], ["Ga", "8f", 0, 0.1124, 0.612], ["Sn", "8d", 0.206, 0, 0]], "relaxed_in": "r²SCAN", "starting_structure": "a calculated one from the Alexandria database"}, "ground_state": {"method": "r²SCAN", "program": "dft", "energy_above_hull_meV_per_atom": 59, "magnetic_order": "none"}, "notes_on_the_results": {"notes": ["By Löwdin's projections, Sn's valence shell holds 1.40 s and 3.13 p electrons, of which the p orbital along the axis of Vzz holds 0.97 electrons, and the two across it 1.08 each on average. These counts move charge from anions to cations, so they compare only between sites with like neighbours, and to about 0.03 electron. In our tests an imbalance of under 0.2 electron followed the gradient poorly. In a few test crystals an s electron was worth about +3.6 mm/s of shift, and a p electron −0.4."]}, "run_times": {"this_property": ["r²SCAN single point with electric field gradients, 2 runs (18 atoms): 21 s (144 k-points) and 49 s (320 k-points) on 16 vCPUs (Intel Xeon).", "r²SCAN single point (18 atoms, 144 k-points): 56 s on 16 vCPUs (Intel Xeon).", "Together these used 34 vCPU-minutes."]}}